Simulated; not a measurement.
{"formula": "AgCu2TeSe", "space_group": "P2_1/m", "property": "relaxed structure and formation energy", "method": {"name": "r²SCAN", "program": "dft", "known_error": "On compounds other than oxides and halides in our tests, it missed measured formation enthalpies by 0.06 eV per atom and volumes by 1.6% on average. Its competing phases and elements may have used any of our builds. Put on one zero, their energies agreed within 0.13 meV per atom in nine of ten, but about one magnetic run in fifty ended in another state."}, "notes": ["A learned potential took the relaxation's first steps, and DFT finished it. No distortion of lower symmetry was looked for, except any that an order of spins or orbitals brings, so the crystal may be unstable against one.", "The values with spin–orbit coupling rest on a further run, with no atom moved. All the others leave it out.", "The hull is built from a list of measured and predicted phases of these elements, in the same method. Most of those were relaxed by a learned potential and then loosely by DFT, which in a few left the potential's cell as it was.", "In our tests the cohesive energies of 22 transition metals missed by 0.4 eV per atom on average, and a compound carries its elements' errors in proportion.", "The states at the Fermi level are averaged over about 0.1 eV.", "A label such as Cu1 counts that element's sites, in the structure's order.", "The formation energy is relative to fcc Ag, fcc Cu, trigonal Te and trigonal Se.", "Our list of phases has no other structure of this formula, so none was compared."], "structure": {"cell": {"a": 6.617, "b": 4.021, "c": 7.862, "beta": 90.34}, "sites": [["Ag", "2e", 0.1983, 0.25, 0.1285], ["Cu", "2e", 0.4858, 0.25, 0.3835], ["Cu", "2e", 0.5065, 0.25, 0.8735], ["Te", "2e", 0.7623, 0.25, 0.1465], ["Se", "2e", 0.7321, 0.25, 0.6163]], "relaxed_in": "r²SCAN", "before_relaxation": {"source": "a calculated one from the Alexandria database", "space_group": "P2_1/m", "cell": {"a": 6.654, "b": 4.061, "c": 7.917, "beta": 90.2}, "sites": [["Ag", "2e", 0.1973, 0.25, 0.1279], ["Cu", "2e", 0.4856, 0.25, 0.3844], ["Cu", "2e", 0.5055, 0.25, 0.8724], ["Te", "2e", 0.764, 0.25, 0.1463], ["Se", "2e", 0.7335, 0.25, 0.6161]]}}, "values": {"formation_energy_eV_per_atom": -0.1, "energy_above_hull_meV_per_atom": 44, "cohesive_energy_eV_per_atom": 3.19, "band_gap_eV": 0.0, "states_at_fermi_level_per_eV_per_atom": 0.41, "unenhanced_sommerfeld_coefficient_mJ_per_K2_per_mol_of_atoms": 0.97, "density_g_per_cm3": 7.01, "volume_Å3_per_atom": 20.91, "magnetic_order": "none", "formation_energy_with_spin_orbit_eV_per_atom": -0.098, "band_gap_with_spin_orbit_eV": 0.0, "states_at_fermi_level_with_spin_orbit_per_eV_per_atom": 0.39, "dimensions_of_bonding": 3, "is_polar": false, "nearest_neighbours_Å": {"Cu–Se": 2.44, "Cu–Te": 2.62, "Ag–Cu": 2.76}, "neighbours": {"Ag": "4 Cu (1 at 2.76, 2 at 2.80 and 1 at 2.87 Å), 2 Se at 2.88 Å and 3 Te (1 at 2.89 and 2 at 2.96 Å)", "Cu1": "3 Se (1 at 2.44 and 2 at 2.47 Å), 1 Te at 2.62 Å, 4 Cu (2 at 2.73 and 2 at 2.85 Å) and 1 Ag at 2.76 Å [CuSe₃Te tetrahedron, angles 94 to 114°]", "Cu2": "1 Se at 2.52 Å, 3 Te (2 at 2.69 and 1 at 2.73 Å), 3 Ag (2 at 2.80 and 1 at 2.87 Å) and 4 Cu (2 at 2.83 and 2 at 2.85 Å) [CuSeTe₃ tetrahedron, angles 97 to 117°]", "Te": "4 Cu (1 at 2.62, 2 at 2.69 and 1 at 2.73 Å) and 3 Ag (1 at 2.89 and 2 at 2.96 Å)", "Se": "4 Cu (1 at 2.44, 2 at 2.47 and 1 at 2.52 Å) and 2 Ag at 2.88 Å"}, "shortest_distances_of_other_pairs_Å": {"Ag–Ag": 3.87}, "lowest_mixture_of_other_formulas": [{"formula": "Cu3Se2", "space_group": "P-42_1m", "share_of_atoms": 0.5, "formation_energy_eV_per_atom": -0.191, "structure_is_from": "the Materials Project"}, {"formula": "Ag2Te", "space_group": "P2_1/c", "share_of_atoms": 0.3, "formation_energy_eV_per_atom": -0.103, "structure_is_from": "our own calculations"}, {"formula": "CuTe", "space_group": "C2/m", "share_of_atoms": 0.2, "formation_energy_eV_per_atom": -0.091, "structure_is_from": "our own calculations"}], "energy_above_that_mixture_meV_per_atom": 44}, "notes_on_the_results": {"notes": ["Through its 3 Te and 2 Se, Ag shares edges with 4 Ag and 4 Cu, and corners with 12 Cu. Through its 1 Te and 3 Se, Cu1 shares edges with 1 Ag and 4 Cu, and corners with 7 Ag and 4 Cu (Cu–Se/Te–Cu 97 to 109°). Through its 3 Te and 1 Se, Cu2 shares edges with 3 Ag and 4 Cu, and corners with 5 Ag and 4 Cu (Cu–Se/Te–Cu 97 to 102°).", "The CuTe in the mixture lies 12 meV per atom below a measured form, which is in space group Pmmn (COD 1526237).", "No lower state came from starting with parallel spins."]}, "run_times": {"relaxation_and_ground_state": ["The learned potential PET-MAD, first guess at the structure, which DFT may not use (10 atoms): 14 s on 4 vCPUs (AMD EPYC).", "r²SCAN single point, 2 runs (10 atoms): 16 s (168 k-points, light settings) and 23 s (48 k-points, spin-polarised) on 4 vCPUs (AMD EPYC).", "r²SCAN single point, 3 runs (10 atoms): from 11 s (168 k-points, spin-polarised, light settings) to 14 s (420 k-points) on 16 vCPUs (AMD EPYC), summing to 38 s.", "r²SCAN relaxation, 2 runs (10 atoms): 20 s (192 k-points, 7 steps) and 29 s (420 k-points, 5 steps) on 16 vCPUs (AMD EPYC).", "r²SCAN single point with band energies (10 atoms, 216 k-points, bands at 294 k-points): 18 s on 16 vCPUs (AMD EPYC).", "r²SCAN single point with density of states (10 atoms, 96 k-points, 768-point k-mesh for the density of states): 12 s on 16 vCPUs (AMD EPYC).", "r²SCAN+SOC single point with density of states (10 atoms, 96 k-points, 768-point k-mesh for the density of states): 56 s on 16 vCPUs (AMD EPYC).", "Together these used 50 vCPU-minutes."]}}